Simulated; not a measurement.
{"material": "amorphous SiO₂/largely crystalline HfO₂ with an oxide layer of 75% B and 25% Ce", "family": "dipole layers between amorphous silica and largely crystalline hafnia", "design": {"dopant": "B", "codopant": "Ce", "share": 25}, "added_cations_1e14_per_cm2": {"B": 5.44, "Ce": 1.81}, "method": "Learned potentials made this structure. NEP89 quenched the two films, and PET-MAD relaxed them, and then, with every mass set to 25 u, melted the middle of the stack at 5000 K, held it at 3200 K for 4.5 ps, cooled it to 1400 K in 9 ps and then to 100 K, and relaxed it. r²SCAN at 500 eV (PAW, Γ point, dipole correction) then relaxed it for up to 12 steps, towards 0.12 eV/Å. Atoms tagged 0 stayed where the potentials put them, and those tagged 2 moved as one body. The undoped stacks' and crystalline oxides' values were calculated beforehand in the DFT code, with the same PAW files. A threshold shift is the vacuum step of a blank, which is the same stack with a layer of HfO₂, less this stack's.", "check_against_measurements": "This method missed its check: for six elements, differences between mean shifts were 0.32 V off, where 0.25 was allowed and predicting no change gives 0.44. That supports a large change's direction, and not its size. The other quantities are unchecked. No measured shift was compared for B. No measured shift was compared for Ce.", "limits": "There is no silicon channel, gate metal or fixed charge, and the layer was put at the interface by hand. The potentials have no explicit long-range electrostatics. PET-MAD's energies favour large dipoles more than r²SCAN's do, so it probably exaggerates differences between layers. The slab's free faces can set its gap. The melt's height is fixed by an assumed volume for each oxide, which the added thickness mostly repeats.", "note": "This is one small glass. Its step scatters from glass to glass by 0.6 to 1.2 V, depending on the layer, so only the mean of many is a prediction. A state's shares are as the DFT code divides it among the atoms, and another division would give other shares.", "zero_of_the_shifts": "The blank only adds HfO₂ to HfO₂, which should shift nothing, yet its vacuum step lies 0.26 ± 0.05 V from that of the stack with no layer, for an unknown cause. So the zero of these shifts is unsure by about that much, and those from the blank were mostly more negative than the measured ones.", "threshold_shift_of_all_cells_V": {"mean": -0.508, "standard_error": 0.073, "cells": 122, "mean_from_the_stack_with_no_layer": -0.241}, "r2SCAN": {"vacuum_step_hafnia_less_silica_eV": -1.341, "slab_gap_eV": 1.791, "highest_filled_state_shares": {"Si": 0.0, "O": 0.92, "Hf": 0.04, "B": 0.0, "Ce": 0.04}, "lowest_empty_state_shares": {"Si": 0.0, "O": 0.03, "Hf": 0.0, "B": 0.0, "Ce": 0.97}, "threshold_shift_V": -0.187, "largest_force_left_eV_per_angstrom": 0.111, "dopants": {"B": {"effective_coordination_number": 2.97, "oxygen_bond_angstrom": 1.375, "share_of_its_oxygens_on_Si": 0.17, "share_of_its_oxygens_on_Hf": 0.83}, "Ce": {"effective_coordination_number": 4.58, "oxygen_bond_angstrom": 2.216, "share_of_its_oxygens_on_Si": 0.3, "share_of_its_oxygens_on_Hf": 0.5}}, "Si_O_Si_bridges": 44, "oxygens_on_one_Si": 8, "O_O_bonds": 0}, "structure_from_the_learned_potentials": {"cell_angstrom": [10.5, 10.5, 29.0], "elements": "Si O O O O O O O O O Si O Si O O Si Si Si O O O O Si O O O O O Si O O Si O O O Si Si O O O O O O O O Si O Si O O Si Si Si O Si Si Si Si O O Si O O Si O O O Si O O Si O O O Hf Hf Hf O O Hf Hf O O O O Hf O O O Hf O O Hf O O O Hf O O Hf Hf Hf O Hf O O O O Hf O Hf O O O Hf Hf O O O O Hf O Hf O Hf O O O O Hf O O O O O O O Hf O O O O Hf Hf O O O B B Ce B O O Ce O O O O O O O B B O B", "tags": "101111111000101100001001001001001111110001001000101111111000110011000111211211111111222211121212121221211221222221112122212122121222112111211222111111111111111111111", "positions_angstrom": [[6.86, 4.307, 11.604], [1.604, 3.578, 8.675], [9.02, 1.718, 9.505], [10.263, 3.591, 10.684], [8.004, 5.462, 11.849], [8.124, 9.854, 10.072], [7.097, 10.189, 12.682], [6.072, 4.602, 10.191], [5.594, 9.486, 10.622], [5.848, 6.997, 9.038], [1.526, 3.075, 7.142], [8.261, 9.441, 5.411], [9.183, 2.418, 10.935], [1.726, 1.472, 7.077], [10.102, 6.935, 11.794], [1.066, 6.885, 11.077], [8.939, 3.014, 6.057], [4.393, 4.19, 7.084], [9.164, 0.213, 7.534], [5.529, 4.785, 6.026], [4.036, 1.081, 10.578], [5.599, 0.946, 6.24], [9.341, 0.075, 5.917], [0.074, 9.515, 12.812], [7.541, 5.536, 7.596], [2.897, 3.779, 6.479], [3.943, 2.203, 13.045], [0.413, 10.182, 5.655], [8.28, 0.438, 8.855], [2.223, 7.474, 12.047], [4.138, 5.215, 8.317], [7.196, 8.347, 6.043], [1.475, 5.422, 10.579], [7.506, 7.893, 11.643], [0.606, 10.307, 10.272], [0.49, 0.219, 11.848], [1.51, 9.216, 9.483], [5.935, 4.556, 12.887], [1.435, 9.415, 7.895], [3.192, 10.084, 6.006], [8.231, 4.339, 5.354], [9.845, 1.373, 11.988], [5.116, 2.912, 7.78], [6.744, 0.899, 8.57], [8.576, 6.739, 9.604], [7.1, 5.345, 6.036], [7.702, 2.66, 7.081], [7.386, 6.855, 8.539], [3.014, 9.249, 10.07], [7.171, 6.848, 5.356], [1.294, 3.878, 10.235], [4.997, 5.709, 9.627], [3.099, 1.759, 11.734], [7.74, 2.946, 11.462], [4.338, 10.143, 9.858], [8.615, 6.792, 11.205], [7.074, 9.413, 11.252], [1.708, 10.411, 6.638], [7.702, 8.119, 7.573], [9.097, 1.572, 5.266], [3.834, 2.521, 14.626], [5.146, 2.08, 15.429], [4.488, 10.1, 8.236], [6.295, 1.896, 7.378], [0.916, 7.756, 9.733], [1.956, 0.751, 12.273], [5.653, 8.899, 6.061], [4.717, 10.113, 6.626], [10.487, 3.394, 6.568], [2.373, 3.044, 11.091], [3.592, 6.619, 12.352], [4.098, 6.152, 10.87], [4.688, 5.932, 23.734], [1.045, 6.029, 19.994], [4.115, 5.568, 17.06], [6.126, 9.435, 22.208], [1.4, 2.48, 16.82], [3.885, 7.048, 18.489], [5.704, 5.917, 16.035], [7.28, 0.708, 19.594], [2.203, 7.649, 19.563], [3.591, 9.597, 19.451], [8.861, 0.474, 18.505], [3.56, 9.08, 16.706], [2.246, 5.934, 23.683], [0.876, 2.434, 22.202], [9.938, 9.433, 23.734], [5.012, 0.684, 21.916], [8.151, 4.891, 14.492], [6.707, 1.44, 16.262], [8.72, 2.932, 19.734], [10.26, 7.684, 21.92], [4.955, 9.093, 18.143], [5.013, 7.683, 21.921], [6.022, 0.348, 17.906], [10.262, 4.184, 21.918], [10.246, 9.594, 18.305], [2.246, 2.434, 23.676], [2.85, 3.802, 17.572], [8.792, 4.182, 23.311], [6.129, 2.433, 22.212], [7.0, 4.054, 19.409], [9.938, 5.933, 23.734], [7.662, 7.377, 19.617], [2.549, 1.876, 15.356], [5.012, 4.182, 21.92], [2.287, 0.681, 21.72], [9.383, 8.232, 19.379], [0.877, 5.934, 22.208], [2.246, 9.437, 23.681], [3.54, 4.181, 23.308], [7.497, 2.436, 23.69], [7.54, 4.179, 21.727], [8.598, 5.458, 19.027], [10.262, 4.119, 19.582], [10.103, 9.203, 14.684], [7.539, 0.689, 21.727], [3.664, 2.047, 18.936], [7.539, 7.683, 21.726], [4.687, 9.433, 23.732], [3.54, 0.682, 23.306], [1.407, 8.952, 15.518], [6.126, 5.932, 22.21], [7.217, 3.198, 17.484], [3.541, 7.682, 23.31], [7.496, 9.437, 23.681], [6.466, 9.306, 20.0], [2.29, 4.185, 21.722], [1.086, 9.494, 20.036], [8.791, 7.683, 23.31], [9.94, 2.432, 23.731], [10.26, 0.683, 21.916], [4.917, 4.132, 18.485], [6.205, 2.32, 20.121], [4.687, 2.431, 23.734], [6.309, 5.915, 20.098], [1.512, 8.327, 17.753], [2.296, 0.802, 19.644], [7.497, 5.934, 23.683], [9.174, 8.828, 16.7], [1.014, 2.453, 20.078], [2.289, 7.683, 21.726], [0.877, 9.434, 22.206], [8.792, 0.683, 23.311], [1.189, 0.763, 17.889], [0.15, 3.93, 17.672], [8.153, 8.594, 14.166], [3.112, 5.255, 14.583], [2.216, 8.776, 16.586], [6.628, 6.302, 14.072], [8.166, 7.864, 16.871], [8.263, 2.253, 15.252], [7.041, 8.068, 17.734], [8.709, 4.456, 16.358], [10.476, 2.865, 15.407], [8.354, 6.679, 16.285], [9.945, 0.573, 15.105], [2.952, 5.403, 13.25], [6.888, 10.366, 15.066], [2.814, 6.101, 15.609], [3.762, 4.112, 15.023], [7.359, 9.722, 13.971], [3.852, 3.274, 18.408], [4.822, 7.245, 13.189], [9.562, 1.87, 15.169]]}, "structure_after_r2SCAN": {"cell_angstrom": [10.5, 10.5, 29.0], "elements": "Si O O O O O O O O O Si O Si O O Si Si Si O O O O Si O O O O O Si O O Si O O O Si Si O O O O O O O O Si O Si O O Si Si Si O Si Si Si Si O O Si O O Si O O O Si O O Si O O O Hf Hf Hf O O Hf Hf O O O O Hf O O O Hf O O Hf O O O Hf O O Hf Hf Hf O Hf O O O O Hf O Hf O O O Hf Hf O O O O Hf O Hf O Hf O O O O Hf O O O O O O O Hf O O O O Hf Hf O O O B B Ce B O O Ce O O O O O O O B B O B", "tags": "101111111000101100001001001001001111110001001000101111111000110011000111211211111111222211121212121221211221222221112122212122121222112111211222111111111111111111111", "positions_angstrom": [[6.828, 4.258, 11.538], [1.604, 3.578, 8.675], [9.027, 1.706, 9.51], [10.258, 3.597, 10.692], [7.942, 5.428, 11.886], [8.134, 9.815, 10.03], [7.206, 10.099, 12.643], [6.085, 4.596, 10.122], [5.574, 9.544, 10.637], [5.848, 6.997, 9.038], [1.526, 3.075, 7.142], [8.261, 9.441, 5.411], [9.187, 2.415, 10.931], [1.726, 1.472, 7.077], [10.048, 6.87, 11.849], [1.012, 6.9, 11.099], [8.939, 3.014, 6.057], [4.393, 4.19, 7.084], [9.164, 0.213, 7.534], [5.529, 4.785, 6.026], [3.948, 1.105, 10.441], [5.599, 0.946, 6.24], [9.341, 0.075, 5.917], [0.153, 9.462, 12.613], [7.541, 5.536, 7.596], [2.897, 3.779, 6.479], [4.07, 2.14, 12.879], [0.413, 10.182, 5.655], [8.28, 0.438, 8.855], [2.188, 7.38, 12.103], [4.138, 5.215, 8.317], [7.196, 8.347, 6.043], [1.408, 5.477, 10.49], [7.414, 7.834, 11.526], [0.675, 10.47, 10.187], [0.517, 0.275, 11.781], [1.502, 9.264, 9.484], [5.822, 4.458, 12.761], [1.435, 9.415, 7.895], [3.192, 10.084, 6.006], [8.231, 4.339, 5.354], [9.834, 1.373, 11.998], [5.116, 2.912, 7.78], [6.744, 0.899, 8.57], [8.579, 6.666, 9.606], [7.1, 5.345, 6.036], [7.702, 2.66, 7.081], [7.386, 6.855, 8.539], [3.008, 9.207, 10.073], [7.171, 6.848, 5.356], [1.276, 3.912, 10.216], [4.992, 5.71, 9.614], [3.096, 1.794, 11.642], [7.728, 2.92, 11.424], [4.309, 10.136, 9.839], [8.564, 6.746, 11.208], [7.072, 9.383, 11.194], [1.708, 10.411, 6.638], [7.702, 8.119, 7.573], [9.097, 1.572, 5.266], [4.036, 2.328, 14.473], [5.41, 1.909, 15.168], [4.488, 10.1, 8.236], [6.295, 1.896, 7.378], [0.807, 7.872, 9.842], [1.95, 0.837, 12.261], [5.653, 8.899, 6.061], [4.717, 10.113, 6.626], [10.487, 3.394, 6.568], [2.382, 3.123, 11.079], [3.557, 6.498, 12.363], [4.075, 6.119, 10.858], [4.78, 5.491, 23.476], [1.118, 5.595, 19.738], [4.108, 5.178, 16.977], [6.219, 8.994, 21.95], [1.519, 2.035, 16.589], [3.939, 6.643, 18.376], [5.633, 5.763, 15.994], [7.373, 0.266, 19.342], [2.239, 7.25, 19.328], [3.688, 9.195, 19.182], [8.888, 0.068, 18.141], [3.67, 8.579, 16.459], [2.338, 5.493, 23.425], [0.968, 1.993, 21.944], [10.031, 8.993, 23.476], [5.104, 0.244, 21.658], [7.876, 4.298, 14.4], [6.827, 1.079, 16.107], [8.832, 2.5, 19.493], [10.353, 7.243, 21.662], [5.05, 8.666, 17.898], [5.105, 7.242, 21.663], [6.073, -0.045, 17.69], [10.354, 3.744, 21.66], [10.329, 9.217, 18.01], [2.338, 1.994, 23.418], [2.885, 3.383, 17.429], [8.884, 3.742, 23.053], [6.222, 1.993, 21.955], [7.124, 3.637, 19.16], [10.031, 5.493, 23.476], [7.793, 6.953, 19.36], [2.825, 1.568, 15.216], [5.104, 3.742, 21.662], [2.38, 0.241, 21.463], [9.475, 7.896, 19.147], [0.969, 5.494, 21.95], [2.338, 8.997, 23.423], [3.632, 3.741, 23.05], [7.589, 1.996, 23.432], [7.632, 3.739, 21.469], [8.738, 5.054, 18.785], [10.373, 3.682, 19.336], [10.274, 8.813, 14.415], [7.632, 0.248, 21.469], [3.775, 1.592, 18.679], [7.631, 7.243, 21.468], [4.779, 8.992, 23.474], [3.632, 0.241, 23.048], [1.558, 8.43, 15.21], [6.218, 5.492, 21.952], [7.359, 2.857, 17.238], [3.633, 7.241, 23.052], [7.589, 8.996, 23.423], [6.552, 8.858, 19.738], [2.382, 3.745, 21.464], [1.168, 9.091, 19.78], [8.883, 7.242, 23.052], [10.032, 1.992, 23.473], [10.353, 0.242, 21.658], [4.997, 3.697, 18.26], [6.323, 1.89, 19.856], [4.78, 1.99, 23.477], [6.419, 5.494, 19.832], [1.59, 7.921, 17.492], [2.403, 0.361, 19.399], [7.589, 5.494, 23.425], [9.351, 8.33, 16.429], [1.112, 2.012, 19.826], [2.381, 7.243, 21.468], [0.969, 8.993, 21.948], [8.884, 0.242, 23.053], [1.3, 0.33, 17.648], [0.214, 3.44, 17.416], [8.298, 8.367, 13.944], [3.093, 5.004, 14.529], [2.325, 8.287, 16.319], [6.559, 6.053, 14.073], [8.288, 7.434, 16.56], [8.472, 1.72, 15.133], [7.219, 7.645, 17.472], [8.884, 4.018, 16.041], [10.662, 2.453, 15.097], [8.369, 6.287, 15.861], [10.229, 0.12, 15.121], [2.916, 5.24, 13.209], [6.896, 9.935, 15.0], [2.69, 5.725, 15.608], [3.873, 3.904, 14.91], [7.457, 9.467, 13.86], [3.929, 2.838, 18.194], [4.777, 7.088, 13.237], [9.778, 1.403, 15.021]]}, "run_times": ["melt and quench of 2 cells with the learned potential PET-MAD, 64 runs (165 atoms): 2,127 to 4,550 s each on 4 vCPUs (AMD EPYC, Intel Xeon).", "r²SCAN relaxation, 126 runs (165 atoms): 375 to 9,217 s each on 16 vCPUs (AMD EPYC, Intel Xeon).", "HSE06 single point, 3 runs (165 atoms): 893 to 955 s each on 16 vCPUs (Intel Xeon).", "r²SCAN relaxation, with no result as it passed its time limit: 21,604 s on 16 vCPUs (Intel Xeon)."]}